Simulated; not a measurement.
{"formula": "Pt5InP", "space_group": "P4/mmm", "property": "surface energy and work function", "of": {"face": "(1 0 1)", "terminations": ["Pt, with Pt at 0.70 Å and Pt at 1.03 Å beneath it as cut", "Pt, with Pt at 0.33 Å and InP at 1.03 Å beneath it as cut"]}, "method": {"name": "r²SCAN on a slab", "program": "dft", "known_error": "In our r²SCAN tests, work functions were 0.2 eV too low on average and up to 0.7 (37 faces of 16 crystals), and five elements' mean surface energies within 21% of measurement; compounds' are untested."}, "notes": ["The surface stress is rough: in our test on one face of a metal, it went from 0.8 to 1.9 N/m with the mesh and the thickness.", "The cut breaks 28.2 Pt–Pt (2.80 to 2.88 Å), 12.5 Pt–In (2.80 to 2.88 Å) and 6.3 Pt–P (2.44 Å) bonds per nm², for the two new faces together.", "The slab's two sides differ, so its energy and stress are their means, and any pair of numbers is in the order of the terminations.", "The slab is bare and stoichiometric. A learned potential (PET-OMat) chose its cut and starting positions, from which r²SCAN relaxed it, with its middle held. A reconstruction may have been missed, and no other thickness was tried.", "The values leave out spin–orbit coupling."], "values": {"mean_surface_energy_J_per_m2": 1.71, "work_function_eV": [4.93, 4.87], "mean_tensile_surface_stress_averaged_over_directions_N_per_m": 1.0, "outer_atoms_move_out_from_slab_middle_A": [{"Pt": -0.24}, {"Pt": -0.25}]}, "structure": {"cell": {"a": 3.963, "c": 7.025}, "sites": [["Pt", "1a", 0, 0, 0], ["Pt", "4i", 0, 0.5, 0.2977], ["In", "1c", 0.5, 0.5, 0], ["P", "1b", 0, 0, 0.5]], "relaxed_in": "r²SCAN", "starting_structure": "a calculated one from the Materials Project", "slab": {"atoms": 28, "thickness_A": 13.8, "surface_cell": {"a": 3.96, "b": 8.07, "gamma": 90.0}}}, "ground_state": {"method": "r²SCAN", "program": "dft", "energy_above_hull_meV_per_atom": 0, "magnetic_order": "none"}, "notes_on_the_results": {"notes": ["Another cut of this face gives 1.67 J/m²."]}, "run_times": {"this_property": ["The learned potential PET-OMat, first guess at the structure, which DFT may not use (7 atoms): 12 s on 4 vCPUs (AMD EPYC).", "The learned potential PET-OMat, screening and relaxations of candidate slabs, 3 runs (at most 112 atoms): from 38 s (1 face) to 3.1 min (13 faces) on 16 vCPUs (AMD EPYC), summing to 4.5 min.", "r²SCAN relaxation in a fixed cell, 5 runs (cell with vacuum): from 19 s (28 atoms, 49 k-points, 4 steps) to 3.0 min (56 atoms, 30 k-points, 6 steps) on 16 vCPUs (AMD EPYC), summing to 7.3 min.", "r²SCAN single point, 8 runs: from 14 s (14 atoms, 10×10×10 k-mesh) to 2.5 min (56 atoms, 56 k-points, cell with vacuum) on 16 vCPUs (AMD EPYC), summing to 7.4 min.", "r²SCAN single point, 2 runs (7 atoms): 41 s (1,904 k-points) and 63 s (1,862 k-points) on 4 vCPUs (AMD EPYC).", "Together these used 5.2 vCPU-hours.", "These runs were for 5 cuts of its faces together."]}}